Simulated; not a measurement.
{"formula": "ScRhZn", "space_group": "Cmcm", "property": "relaxed structure and formation energy", "method": {"name": "r²SCAN", "program": "dft", "known_error": "On alloys and other crystals with few anions or none in our tests, it missed measured formation enthalpies by 0.05 eV per atom and volumes by 1.5% on average. Its competing phases and elements may have used one too. Put on one zero, their energies agreed within 0.13 meV per atom in nine of ten, but about one magnetic run in fifty ended in another state."}, "notes": ["A learned potential took the relaxation's first steps, and DFT finished it. No distortion of lower symmetry was looked for, except any that an order of spins or orbitals brings, so the crystal may be unstable against one.", "The hull is built from a list of measured and predicted phases of these elements, in the same method. Most of those were relaxed by a learned potential and then loosely by DFT, which in a few left the potential's cell as it was.", "In our tests the cohesive energies of 22 transition metals missed by 0.4 eV per atom on average, and a compound carries its elements' errors in proportion.", "The states at the Fermi level are averaged over about 0.1 eV.", "The formation energy is relative to hcp Sc (ferromagnetic in r²SCAN, unlike the real metal; the moments lower that metal by about 40 meV per Sc atom), fcc Rh and hcp Zn."], "structure": {"cell": {"a": 4.133, "b": 9.072, "c": 5.287}, "sites": [["Sc", "4c", 0, 0.2902, 0.25], ["Rh", "4c", 0, 0.592, 0.25], ["Zn", "4a", 0, 0, 0]], "relaxed_in": "r²SCAN", "before_relaxation": {"source": "a calculated one, made by putting other elements into a structure from the Materials Project or the Crystallography Open Database and relaxing it with the learned potential PET-OMat", "space_group": "Cmcm", "cell": {"a": 4.154, "b": 9.203, "c": 5.313}, "sites": [["Sc", "4c", 0, 0.2905, 0.25], ["Rh", "4c", 0, 0.5943, 0.25], ["Zn", "4a", 0, 0, 0]]}}, "values": {"formation_energy_eV_per_atom": -0.753, "energy_above_hull_meV_per_atom": 53, "cohesive_energy_eV_per_atom": 4.4, "band_gap_eV": 0.0, "states_at_fermi_level_per_eV_per_atom": 0.55, "unenhanced_sommerfeld_coefficient_mJ_per_K2_per_mol_of_atoms": 1.3, "density_g_per_cm3": 7.14, "volume_Å3_per_atom": 16.52, "magnetic_order": "none", "dimensions_of_bonding": 3, "is_polar": false, "nearest_neighbours_Å": {"Rh–Zn": 2.59, "Sc–Rh": 2.74}, "neighbours": {"Sc": "5 Rh (3 at 2.74 and 2 at 2.85 Å), 6 Zn (2 at 2.95 and 4 at 3.11 Å) and 4 Sc at 3.43 Å", "Rh": "4 Zn at 2.59 Å, 5 Sc (3 at 2.74 and 2 at 2.85 Å) and 2 Rh at 3.13 Å", "Zn": "4 Rh at 2.59 Å, 2 Zn at 2.64 Å and 6 Sc (2 at 2.95 and 4 at 3.11 Å)"}, "lowest_mixture_of_other_formulas": [{"formula": "ScRh", "space_group": "Pm-3m", "share_of_atoms": 0.5, "formation_energy_eV_per_atom": -1.075, "structure_is_from": "the Materials Project"}, {"formula": "ScRhZn4", "space_group": "F-43m", "share_of_atoms": 0.5, "formation_energy_eV_per_atom": -0.537, "structure_is_from": "Alexandria"}], "energy_above_that_mixture_meV_per_atom": 53}, "notes_on_the_results": {"notes": ["Another structure of this formula, one built by analogy with a form of LuRhZn, in space group Pnma, lies 19 meV per atom above the crystal.", "No lower state came from starting with parallel or opposed spins."]}, "run_times": {"relaxation_and_ground_state": ["The learned potential PET-MAD, first guess at the structure, which DFT may not use (6 atoms): 13 s on 4 vCPUs (AMD EPYC).", "r²SCAN single point, 11 runs: from 7 s (6 atoms, 320 k-points, light settings) to 29 s (12 atoms, 160 k-points, spin-polarised, light settings) on 4 vCPUs (AMD EPYC), summing to 2.9 min.", "r²SCAN single point, 2 runs (12 atoms, spin-polarised, light settings): 12 s (210 k-points) and 18 s (192 k-points) on 16 vCPUs (AMD EPYC).", "r²SCAN relaxation (6 atoms, 384 k-points, 5 steps): 18 s on 4 vCPUs (AMD EPYC).", "r²SCAN single point with band energies (6 atoms, 480 k-points, bands at 357 k-points): 10 s on 16 vCPUs (AMD EPYC).", "Together these used 24 vCPU-minutes."]}}